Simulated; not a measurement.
{"formula": "NaFeF3", "space_group": "Cmcm", "property": "magnetic ground state among collinear orders", "method": {"name": "r²SCAN+U (U = 2.5 eV on Fe)", "program": "dft", "known_error": "On oxides and halides with a U in our tests, it told rightly whether a magnet has a net moment or is an antiferromagnet in 158 of 184, missed measured ordered moments by 0.3 μB on average, and gave an order to 10 of 11 that really have none. Its competing phases and elements may have used one too. Put on one zero, their energies agreed within 0.13 meV per atom in nine of ten, but about one magnetic run in fifty ended in another state."}, "notes": ["The moments are spins alone, and a site's is that within a sphere whose radius is about 0.4 of its atom's shortest bond.", "A label such as F2 counts that element's sites, in the structure's order.", "The measured crystal that matches it was made under high pressure, and may be only metastable at normal pressure.", "In our tests on five chlorides and bromides, the gap in r²SCAN with a U was up to 1.5 eV too narrow. We have tested no fluoride, whose gap may be several eV too narrow."], "caution": "Some of these results are doubtful; see the notes after them.", "structure": {"cell": {"a": 3.123, "b": 10.176, "c": 7.372}, "sites": [["Na", "4c", 0, 0.25, 0.25], ["Fe", "4a", 0, 0, 0], ["F", "4c", 0, 0.9159, 0.25], ["F", "8f", 0, 0.3684, 0.5588]], "relaxed_in": "r²SCAN+U (U = 2.5 eV on Fe)", "starting_structure": "a measured one from the Crystallography Open Database"}, "values": {"magnetic_order": "antiferromagnetic", "kind_of_order_is_decided_in_this_method": true, "net_moment_μB_per_formula_unit": 0.0, "site_moments_μB": {"Fe": [3.47, -3.47], "F2": [0.05, -0.05]}, "list_of_orders": [{"order": "the ground state's order (spins opposed in none of the Fe–Fe pairs at 3.12 Å, all at 3.69 Å and none at 5.32 Å)", "energy_meV_per_magnetic_atom": -9.3}, {"order": "spins opposed in none of the Fe–Fe pairs at 3.12 Å, all at 3.69 Å and all at 5.32 Å", "energy_meV_per_magnetic_atom": -9.3}, {"order": "spins opposed in half of the Fe–Fe pairs at 3.12 Å, all at 3.69 Å and 1/4 at 5.32 Å", "energy_meV_per_magnetic_atom": -6.6}, {"order": "spins opposed in none of the Fe–Fe pairs at 3.12 Å, half at 3.69 Å and all at 5.32 Å", "energy_meV_per_magnetic_atom": -4.7}, {"order": "spins opposed in all of the Fe–Fe pairs at 3.12 Å, all at 3.69 Å and half at 5.32 Å", "energy_meV_per_magnetic_atom": -3.7}, {"order": "parallel spins", "energy_meV_per_magnetic_atom": 0}]}, "measured": ["The measured magnetic order is antiferromagnetic, at low temperature (quoted by Jakymiw et al., Physics and Chemistry of Minerals, 2017).", "A real order can be non-collinear, or repeat over a longer distance than any of the few arrangements that are calculated."], "ground_state": {"method": "r²SCAN+U", "program": "dft", "energy_above_hull_meV_per_atom": 5}, "notes_on_the_results": {"notes": ["By their coarse meshes of k-points, the list's energies can be several meV off.", "Spins are parallel out to 3.12 Å, and opposed in all of the Fe–Fe pairs at 3.69 Å and in all at 4.83 Å. The spins form alternating (001) layers, 3.7 Å apart.", "This is the lowest state found from 11 collinear starts. The list's distances and energies, per Fe, are from rougher runs with fewer k-points, on the structure relaxed from parallel spins. With the full k-points, and relaxed only where that promised a gain, this state lies 9.3 meV per Fe below parallel spins. Relaxing this order promised next to no gain, so its structure is the one to which the parallel start relaxed. The list leaves out further states, from −4.7 up.", "The electrons with a U may settle in several states, and this is the lowest that a search found in this cell."]}}